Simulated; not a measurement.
{"formula": "Ti12Zn3Sn", "space_group": "Pmmm", "property": "relaxed structure and formation energy", "method": {"name": "r²SCAN", "program": "dft", "known_error": "On alloys and other crystals with few anions or none in our tests, it missed measured formation enthalpies by 0.05 eV per atom and volumes by 1.5% on average. Its competing phases and elements may have used any of our builds. Put on one zero, their energies agreed within 0.13 meV per atom in nine of ten, but about one magnetic run in fifty ended in another state."}, "notes": ["A learned potential took the relaxation's first steps, and DFT finished it. No distortion of lower symmetry was looked for, except any that an order of spins or orbitals brings, so the crystal may be unstable against one.", "The values with spin–orbit coupling rest on a further run, with no atom moved and the spins started along c. All the others leave it out.", "The hull is built from a list of measured and predicted phases of these elements, in the same method. Most of those were relaxed by a learned potential and then loosely by DFT, which in a few left the potential's cell as it was.", "In our tests the cohesive energies of 22 transition metals missed by 0.4 eV per atom on average, and a compound carries its elements' errors in proportion.", "The states at the Fermi level are averaged over about 0.1 eV.", "A label such as Ti1 counts that element's sites, in the structure's order.", "The formation energy is relative to ω-Ti (lower in r²SCAN than its usual form), hcp Zn and grey Sn.", "Our list of phases has no other structure of this formula, so none was compared.", "r²SCAN puts grey tin, the reference for Sn, about 0.1 eV per atom too far below white tin, the metal (against the real difference in Mehl et al., arXiv:2010.07168). So a metal's formation energy can be about 0.1 eV too high for each Sn atom, as our fit to measured intermetallics also finds, with a wide scatter. That changes its energy above the hull only where elemental Sn is a competing phase."], "caution": "Some of these results are doubtful; see the notes after them.", "structure": {"cell": {"a": 5.091, "b": 5.098, "c": 10.199}, "sites": [["Ti", "2i", 0.2503, 0, 0], ["Ti", "2j", 0.2426, 0, 0.5], ["Ti", "2r", 0, 0.5, 0.1225], ["Ti", "2r", 0, 0.5, 0.3686], ["Ti", "4v", 0.5, 0.2484, 0.2436], ["Zn", "1f", 0.5, 0.5, 0], ["Zn", "2q", 0, 0, 0.2497], ["Sn", "1h", 0.5, 0.5, 0.5]], "relaxed_in": "r²SCAN", "before_relaxation": {"source": "a calculated one from the Alexandria database", "space_group": "Pmmm", "cell": {"a": 5.103, "b": 5.107, "c": 10.205}, "sites": [["Ti", "2i", 0.2506, 0, 0], ["Ti", "2j", 0.2433, 0, 0.5], ["Ti", "2r", 0, 0.5, 0.1229], ["Ti", "2r", 0, 0.5, 0.3694], ["Ti", "4v", 0.5, 0.2475, 0.2441], ["Zn", "1f", 0.5, 0.5, 0], ["Zn", "2q", 0, 0, 0.2498], ["Sn", "1h", 0.5, 0.5, 0.5]]}}, "values": {"formation_energy_eV_per_atom": -0.167, "energy_above_hull_meV_per_atom": 21, "cohesive_energy_eV_per_atom": 4.16, "band_gap_eV": 0.0, "states_at_fermi_level_per_eV_per_atom": 0.61, "unenhanced_sommerfeld_coefficient_mJ_per_K2_per_mol_of_atoms": 1.43, "density_g_per_cm3": 5.58, "volume_Å3_per_atom": 16.54, "magnetic_order": "antiferromagnetic", "kind_of_order_is_decided_in_this_method": true, "net_moment_μB_per_formula_unit": 0.0, "formation_energy_with_spin_orbit_eV_per_atom": -0.167, "band_gap_with_spin_orbit_eV": 0.0, "states_at_fermi_level_with_spin_orbit_per_eV_per_atom": 0.61, "dimensions_of_bonding": 3, "is_polar": false, "nearest_neighbours_Å": {"Ti–Ti": 2.47, "Ti–Zn": 2.8, "Ti–Sn": 2.87}, "neighbours": {"Ti1 and Ti3": "10 Ti (2 at 2.50 to 2.55 and 8 at 3.06 to 3.11 Å) and 4 Zn at 2.84 to 2.86 Å", "Ti2 and Ti4": "10 Ti (2 at 2.47 to 2.68 and 8 at 3.12 to 3.19 Å), 2 Zn at 2.82 to 2.84 Å and 2 Sn at 2.87 to 2.88 Å", "Ti5": "10 Ti (2 at 2.53 to 2.57 and 8 at 3.06 to 3.19 Å), 3 Zn (1 at 2.80 and 2 at 2.84 Å) and 1 Sn at 2.91 Å", "Zn1 and Zn2": "12 Ti at 2.80 to 2.86 Å [icosahedron]", "Sn": "12 Ti (4 at 2.87, 4 at 2.88 and 4 at 2.91 Å) [icosahedron]"}, "lowest_mixture_of_other_formulas": [{"formula": "Ti2Zn", "space_group": "I4/mmm", "share_of_atoms": 0.562, "formation_energy_eV_per_atom": -0.18, "structure_is_from": "the Materials Project"}, {"formula": "Ti3Sn", "space_group": "Pm-3n", "share_of_atoms": 0.25, "formation_energy_eV_per_atom": -0.344, "structure_is_by_analogy": true}, {"formula": "Ti", "share_of_atoms": 0.188}], "energy_above_that_mixture_meV_per_atom": 21}, "notes_on_the_results": {"notes": ["DFT often gives a metal weak moments that the real one lacks, so this one's may not be real."]}, "run_times": {"relaxation_and_ground_state": ["The learned potential PET-MAD, first guess at the structure, which DFT may not use (16 atoms): 11 s on 4 vCPUs (Intel Xeon).", "r²SCAN single point (16 atoms, 48 k-points, spin-polarised): 6.4 min on 4 vCPUs (AMD EPYC).", "r²SCAN single point, 4 runs (32 atoms, spin-polarised, light settings): from 75 s (108 k-points) to 2.2 min (96 k-points) on 16 vCPUs (AMD EPYC), summing to 7.7 min.", "r²SCAN relaxation, 3 runs (spin-polarised, 5 steps): from 33 s (16 atoms, 144 k-points) to 86 s (32 atoms, 72 k-points) on 16 vCPUs (AMD EPYC), summing to 3.0 min.", "r²SCAN single point (16 atoms, 180 k-points, light settings): 16 s on 4 vCPUs (Intel Xeon).", "r²SCAN single point, 38 runs (spin-polarised): from 11 s to 4.5 min (both of those: 16 atoms, 180 k-points, light settings) on 16 vCPUs, summing to 29 min.", "r²SCAN single point with band energies (32 atoms, 160 k-points, bands at 111 k-points, spin-polarised): 2.0 min on 16 vCPUs (AMD EPYC).", "r²SCAN single point with density of states (32 atoms, 32 k-points, 256-point k-mesh for the density of states, spin-polarised): 32 s on 16 vCPUs (AMD EPYC).", "r²SCAN+SOC single point with density of states (32 atoms, 32 k-points, 256-point k-mesh for the density of states): 2.9 min on 16 vCPUs (AMD EPYC).", "Together these used 12 vCPU-hours."]}}